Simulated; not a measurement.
{"formula": "GaAlAsP", "space_group": "R3m", "property": "a calculation that gave no result", "of": {"calculation": "a switching path"}, "method": {"name": "a switching path, for the crystal as relaxed in r²SCAN", "program": "The DFT code for the ground state"}, "notes": ["The remaining notes are on the crystal's structure and ground state.", "The gap in r²SCAN is typically 20 to 30% too narrow, by our tests."], "structure": {"cell": {"a": 3.937, "c": 19.294}, "sites": [["Ga", "3a", 0, 0, 0], ["Al", "3a", 0, 0, 0.4957], ["As", "3a", 0, 0, 0.8729], ["P", "3a", 0, 0, 0.3728]], "relaxed_in": "r²SCAN", "starting_structure": "a calculated one from the Alexandria database"}, "ground_state": {"method": "r²SCAN", "program": "dft", "energy_above_hull_meV_per_atom": 32, "magnetic_order": "none"}, "notes_on_the_results": {"notes": ["The polarisation would be the change from a reference, a non-polar structure halfway to the reversed crystal, and each one that DFT was given couldn't be relaxed, or changed too far as it relaxed. The search found only far references, which take a large shear, or a shift of over 1.2 Å for some atom or 0.56 Å as a root mean square. A real crystal may well not switch by so long a route."]}, "run_times": {"this_calculation": ["r²SCAN relaxation (4 atoms, 108 k-points, 16 steps): 14 s on 4 vCPUs (Intel Xeon).", "r²SCAN relaxation, 2 runs (4 atoms): 25 s (576 k-points, 7 steps) and 50 s (2,916 k-points, 6 steps) on 16 vCPUs (Intel Xeon).", "Together these used 21 vCPU-minutes."]}}